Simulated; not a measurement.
{"formula": "Cu2HgSiS4", "space_group": "Pmn2_1", "property": "point defect", "of": {"defect": "Hg vacancy"}, "method": {"name": "HSE06 supercell at one k-point, with the atoms held where r²SCAN left them after a search in PBEsol, and corrected for its size", "program": "VASP 6.6.1, with our DFT code for the band gap and the permittivities, and pydefect 0.10.1 for the correction", "known_error": "This sort of defect wasn't checked systematically, but donors' levels deeper than 0.1 eV were 0.3 eV from measured ones on average, and anion vacancies' 0.5 eV."}, "notes": ["Charges from +2 to −2 were calculated, in a supercell of 64 atoms whose images lie 11.8 Å apart. There, at one mean-value k-point, away from Γ, VASP relaxed 27 defect structures with PBEsol, and then, with r²SCAN, the best at each charge that the defect held. A relaxation stops, often at its first step in the second functional, once it is predicted to gain under 4 meV more in the first or 8 meV in the second, and that gain is counted. One that runs out of steps may have up to 50 meV left. The size correction (after Kumagai and Oba) uses a static permittivity of 10.2 to 15.0 by axis.", "VASP then ran HSE06 on three of the defect's structures and on the perfect cell, with the atoms held. Those are the states that were stable in r²SCAN or might become so, and the hybrid hasn't tested any other charge. The valence-band top is the perfect cell's highest level, moved by r²SCAN's step from its k-point to the true top, and the gap of 1.6 eV is HSE06's by our DFT code. These values leave out spin–orbit coupling, which hardly changes the ground state's gap.", "At a charge of 0 or above, the vacancy's holes can bond the anions around it in many ways. So further starting structures brought those anions together, or moved one towards the empty site. The most promising new structures, if any, were also relaxed in r²SCAN, and count where it finds them clearly lower. A still lower one isn't ruled out.", "The remaining notes are on the crystal's structure and ground state.", "r²SCAN puts Cu's and Ag's filled d levels too high, so such a compound's gap is typically 0.6 to 1.1 eV too narrow, and can close."], "caution": "Some of these results are doubtful; see the notes after them.", "values": {"host_band_gap_eV": 1.64, "stable_charges": [0, -1, -2], "further_charges_may_be_stable": true, "transition_levels": [{"charges": "0/-1", "above_valence_band_eV": null, "below_conduction_band_eV": null}, {"charges": "-1/-2", "above_valence_band_eV": null, "below_conduction_band_eV": null}]}, "structure": {"cell": {"a": 7.609, "b": 6.447, "c": 6.266}, "sites": [["Cu", "4b", 0.2489, 0.1734, 0], ["Hg", "2a", 0, 0.3478, 0.4948], ["Si", "2a", 0, 0.6813, 0.0055], ["S", "2a", 0, 0.3576, 0.0893], ["S", "2a", 0, 0.7116, 0.6647], ["S", "4b", 0.2228, 0.8407, 0.1362]], "relaxed_in": "r²SCAN", "starting_structure": "a calculated one from the Materials Project"}, "ground_state": {"method": "r²SCAN", "program": "our DFT code", "energy_above_hull_meV_per_atom": 0, "magnetic_order": "none"}, "notes_on_the_results": {"notes": ["A carrier is widely spread in the hybrid. In so small a cell its exchange with itself and the size correction then make its level too deep, so that isn't settled. In our tests such acceptors came out 0.15 to 0.35 eV deeper than measured.", "As the Fermi level rises through the gap, the defect's charge goes from 0 to −1, then −2. (0/−1) isn't settled: at a charge of 0, a further hole may well be held like the one before it, but this method can't show by how much. (−1/−2) isn't settled, and came out 0.41 eV above the valence-band top and 1.23 eV below the conduction-band bottom. It isn't known whether the defect can turn positive.", "Counting from the valence-band top, the study from r²SCAN's energies, in the same gap, has (0/−1) not settled; (−1/−2) not settled. Not all of that study's levels are settled.", "At a charge of −2, its 4 nearest S (at first 2.54 to 2.59 Å away) move about 0.15 Å inwards. At a charge of −1, with one unpaired electron, its 4 nearest S (at first 2.54 to 2.59 Å away) move about 0.15 Å inwards.", "At a charge of −1 a carrier has a wide orbital, which in so small a cell gains up to 0.11 eV too much by exchange with itself, so it may be bound that much less.", "These further numbers aren't settled. By HSE06's own states, at 0, −1 and −2, (0/−1) lies 0.53 eV inside the valence band. The energy of so spread a hole depends on the cell. At its one k-point, the perfect crystal's highest filled level lies 0.14 eV below the valence-band top, and the hole gains up to 0.11 eV by exchange with itself.", "The study in r²SCAN has these doubts, which the hybrid hasn't tested. With the Fermi level at the conduction-band bottom, Cu on Hg's site and a distant vacancy of Cu together cost 0.6 eV less, so there this vacancy may turn into such a pair."]}, "run_times": {"this_property": ["Our DFT code, r²SCAN single point (16 atoms, 36 k-points): 13 s on 4 vCPUs (AMD EPYC).", "Our DFT code, HSE06 single point with band energies (16 atoms, 54 k-points, bands at 2 k-points): 2.4 min on 16 vCPUs (AMD EPYC).", "Our DFT code, r²SCAN single point with band energies (16 atoms, 64 k-points, bands at 4 k-points): 13 s on 4 vCPUs (AMD EPYC).", "Our DFT code, r²SCAN DFPT Γ-point phonons, permittivity and Born charges with their ground state (16 atoms, 120 k-points, 504-point k-mesh for the density and further k-points of its own for the field's response): 3.1 min on 16 vCPUs (AMD EPYC).", "pydefect, finite-size charge corrections, 21 runs: 2 to 3 s each on 4 vCPUs, summing to 46 s.", "Its runs, timed or not, include those on the perfect crystal, and the semilocal search for the defect's structures."]}}